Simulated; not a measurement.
{"formula": "NiAu2Te2", "space_group": "Ibam", "property": "band gap", "method": {"name": "HSE06, without phonons or spin–orbit coupling", "program": "dft", "known_error": "In our tests HSE06 left no gap in two magnets that are measured to have one of about 1 eV or more."}, "notes": ["The calculation keeps the crystal's symmetry, so it could miss a gap that needs orbitals or charges to order, or atoms to pair."], "caution": "The crystal's structure or ground state is in some doubt; see the notes after the results.", "structure": {"cell": {"a": 6.096, "b": 11.606, "c": 5.932}, "sites": [["Ni", "4a", 0, 0, 0.25], ["Au", "8j", 0.212, 0.3789, 0], ["Te", "8j", 0.2509, 0.1325, 0]], "relaxed_in": "r²SCAN", "starting_structure": "a calculated one from the Alexandria database"}, "values": {"band_gap_eV": 0.0, "sizes_of_the_largest_moments_within_atomic_spheres_μB": {"Ni": 0.63}}, "ground_state": {"method": "r²SCAN", "program": "dft", "energy_above_hull_meV_per_atom": 126, "band_gap_eV": 0.0, "band_gap_with_spin_orbit_eV": 0.0, "magnetic_order": "antiferromagnetic", "kind_of_order_is_decided_in_this_method": false}, "notes_on_the_results": {"notes": ["The remaining notes are on the crystal's structure and ground state.", "The magnetic order is undecided, since the lowest states are too close to rank with confidence. Only some starts reach its moments, and DFT often gives such a metal moments that the real one lacks, so this one's may not be real."]}, "run_times": {"this_property": ["HSE06 single point with band energies (20 atoms, 50 k-points, bands at 9 k-points, spin-polarised): 2.5 min on 32 vCPUs (Intel Xeon).", "PBEsol+U single point (20 atoms, 9 k-points, spin-polarised): 9 s on 4 vCPUs (AMD EPYC).", "HSE06 single point (20 atoms, 50 k-points, spin-polarised): 1.9 min on 32 vCPUs (Intel Xeon).", "Together these used 2.3 vCPU-hours."]}}